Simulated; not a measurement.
{"formula": "CaYSi4", "space_group": "I-4m2", "property": "relaxed structure and formation energy", "method": {"name": "r²SCAN", "program": "dft", "known_error": "On alloys and other crystals with few anions or none in our tests, it missed measured formation enthalpies by 0.05 eV per atom and volumes by 1.5% on average. Its competing phases and elements may have used any of our builds. Put on one zero, their energies agreed within 0.13 meV per atom in nine of ten, but about one magnetic run in fifty ended in another state."}, "notes": ["A learned potential took the relaxation's first steps, and DFT finished it. No distortion of lower symmetry was looked for, except any that an order of spins or orbitals brings, so the crystal may be unstable against one.", "The hull is built from a list of measured and predicted phases of these elements, in the same method. Most of those were relaxed by a learned potential and then loosely by DFT, which in a few left the potential's cell as it was.", "In our tests the cohesive energies of 22 transition metals missed by 0.4 eV per atom on average, and a compound carries its elements' errors in proportion.", "The states at the Fermi level are averaged over about 0.1 eV.", "A label such as Si1 counts that element's sites, in the structure's order.", "The formation energy is relative to fcc Ca, hcp Y (ferromagnetic in r²SCAN, unlike the real metal; the moments lower that metal by about 40 meV per Y atom) and diamond Si.", "Our list of phases has no other structure of this formula, so none was compared."], "structure": {"cell": {"a": 4.257, "c": 13.237}, "sites": [["Ca", "2a", 0, 0, 0], ["Y", "2c", 0, 0.5, 0.25], ["Si", "4e", 0, 0, 0.4126], ["Si", "4f", 0, 0.5, 0.6646]], "relaxed_in": "r²SCAN", "before_relaxation": {"source": "a guess, made by putting other elements into another crystal's structure, and relaxing or resizing it with learned potentials", "space_group": "I-4m2", "cell": {"a": 4.237, "c": 13.419}, "sites": [["Ca", "2a", 0, 0, 0], ["Y", "2c", 0, 0.5, 0.25], ["Si", "4e", 0, 0, 0.4144], ["Si", "4f", 0, 0.5, 0.6652]]}}, "values": {"formation_energy_eV_per_atom": -0.494, "energy_above_hull_meV_per_atom": 43, "cohesive_energy_eV_per_atom": 4.64, "band_gap_eV": 0.0, "states_at_fermi_level_per_eV_per_atom": 0.32, "unenhanced_sommerfeld_coefficient_mJ_per_K2_per_mol_of_atoms": 0.75, "density_g_per_cm3": 3.34, "volume_Å3_per_atom": 19.99, "magnetic_order": "none", "dimensions_of_bonding": 3, "is_polar": false, "nearest_neighbours_Å": {"Si–Si": 2.26, "Y–Si": 3.03, "Ca–Si": 3.05}, "neighbours": {"Ca": "12 Si (4 at 3.05 and 8 at 3.22 Å)", "Y": "12 Si (4 at 3.03 and 8 at 3.22 Å)", "Si1": "3 Si (1 at 2.31 and 2 at 2.36 Å), 2 Y at 3.03 Å and 4 Ca at 3.22 Å", "Si2": "3 Si (1 at 2.26 and 2 at 2.36 Å), 2 Ca at 3.05 Å and 4 Y at 3.22 Å"}, "shortest_distances_of_other_pairs_Å": {"Ca–Y": 3.93}, "lowest_mixture_of_other_formulas": [{"formula": "CaSi2", "space_group": "R-3m", "share_of_atoms": 0.5, "formation_energy_eV_per_atom": -0.431, "structure_is_from": "the Materials Project"}, {"formula": "Y3Si5", "space_group": "P-62c", "share_of_atoms": 0.444, "formation_energy_eV_per_atom": -0.725, "structure_is_from": "our own calculations"}, {"formula": "Si", "share_of_atoms": 0.056}], "energy_above_that_mixture_meV_per_atom": 43}, "notes_on_the_results": {"notes": ["The relaxed crystal is itself among the listed phases, one built by analogy with a form of CaLaSi₄.", "No moments survive from a start with parallel spins."]}, "run_times": {"relaxation_and_ground_state": ["The learned potential PET-MAD, first guess at the structure, which DFT may not use (6 atoms): 9 s on 4 vCPUs (Intel Xeon).", "r²SCAN single point, 4 runs (6 atoms): from 7 s (256 k-points, light settings) to 10 s (800 k-points) on 4 vCPUs (AMD EPYC), summing to 34 s.", "r²SCAN relaxation (6 atoms, 400 k-points, 5 steps): 13 s on 4 vCPUs (AMD EPYC).", "r²SCAN relaxation (6 atoms, 800 k-points, 4 steps): 6 s on 16 vCPUs (AMD EPYC).", "r²SCAN single point with band energies (6 atoms, 400 k-points, bands at 172 k-points): 21 s on 4 vCPUs (AMD EPYC).", "Together these used 6.7 vCPU-minutes."]}}